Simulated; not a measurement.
{"formula": "RuBiAsO", "space_group": "P4/nmm", "property": "plasma frequency and Fermi velocity", "method": {"name": "r²SCAN", "program": "The DFT code and BoltzTraP2 26.3.1", "known_error": "In our tests on 28 metals, its plasma frequencies missed the measured ones by 13% in the median and were mostly too high, most of all in the magnets Fe and FeSn, at 1.7 and 2.6 times the measured."}, "notes": ["BoltzTraP2 interpolated the bands from 147 irreducible k-points. The sums over the Fermi surface are at 300 K, without spin–orbit coupling. The plasma frequency is Drude's, unscreened. All electrons are taken to have one mean free path λ, which isn't calculated. Correlations that make electrons heavier are left out."], "structure": {"origin_choice": 2, "cell": {"a": 4.078, "c": 8.46}, "sites": [["Ru", "2a", 0.75, 0.25, 0], ["Bi", "2c", 0.25, 0.25, 0.3602], ["As", "2c", 0.25, 0.25, 0.8478], ["O", "2b", 0.75, 0.25, 0.5]], "relaxed_in": "r²SCAN", "starting_structure": "a calculated one from the Open Quantum Materials Database"}, "values": {"plasma_frequency_eV": 2.81, "rms_fermi_velocity_1e5_m_per_s": 4.09, "resistivity_times_mean_free_path_1e-16_ohm_m2": 29.0, "lowest_plasma_frequency_eV": 1.4, "highest_plasma_frequency_eV": 3.3, "resistivity_times_mean_free_path_along_best_axis_1e-16_ohm_m2": 21.1, "resistivity_times_mean_free_path_along_worst_axis_1e-16_ohm_m2": 116}, "ground_state": {"method": "r²SCAN", "program": "dft", "energy_above_hull_meV_per_atom": 125, "magnetic_order": "none"}, "notes_on_the_results": {"notes": ["The plasma frequency is 3.30 eV in the ab plane and 1.40 along c, with a root mean square of 2.81. On their own k-mesh, these sums have 0.32 states per eV and atom at the Fermi level.", "The resistivity times λ is 21.1 × 10⁻¹⁶ Ω m² in the ab plane and 116 along c, with a harmonic mean of 29.0."]}, "run_times": {"this_property": ["r²SCAN single point with band energies, 2 runs (8 atoms, 294 k-points): 19 s (bands at 65 k-points) and 21 s (bands at 147 k-points) on 4 vCPUs (Intel Xeon).", "r²SCAN single point with band energies (8 atoms, 294 k-points, bands at 320 k-points): 6 s on 16 vCPUs (AMD EPYC).", "BoltzTraP2, band interpolation and Boltzmann transport, 2 runs (8 atoms, 6 bands): 3 s (65 irreducible k-points) and 3 s (147 irreducible k-points) on 4 vCPUs (AMD EPYC).", "Together these used 4.7 vCPU-minutes."]}}